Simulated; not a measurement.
{"formula": "La3Mg3Al8", "space_group": "Immm", "property": "Bader charges", "method": {"name": "r²SCAN, with Bader's analysis of the density", "program": "our DFT code", "known_error": "In our tests on over 100 crystals, our DFT code's and VASP's mean charges of an element differed by 0.01 e in the median, and by about 0.3 e at most, in perchlorates, where our DFT code's match a calculation with all the electrons."}, "notes": ["Sites are numbered by element in the order of the structure's list, and are given only where an element's atoms differ by 0.05 e or more.", "A Bader charge is not an oxidation state: in a salt it's usually smaller, and in an alloy it also counts how the atoms share the space.", "Our own script averages the atoms' charges, and gives any maximum of the density on a bond between two like atoms of a non-metal or metalloid to those atoms.", "Electrons between the atoms, as in an electride, count as an atom's unless the density has a maximum there."], "values": {"mean_charges_e": {"La": 1.22, "Mg": 1.12, "Al": -0.88}, "charges_of_unlike_sites_e": {"La1": 1.27, "La2": 1.19, "Al1": -1.02, "Al2": -0.74}, "mean_basin_volumes_Å3": {"La": 24.6, "Mg": 10.7, "Al": 26.1}}, "structure": {"cell": {"a": 4.503, "b": 10.101, "c": 13.848}, "sites": [["La", "2a", 0, 0, 0], ["La", "4i", 0, 0, 0.3016], ["Mg", "2d", 0.5, 0, 0.5], ["Mg", "4h", 0, 0.2074, 0.5], ["Al", "8l", 0, 0.2738, 0.1463], ["Al", "8l", 0, 0.3679, 0.3372]], "relaxed_in": "r²SCAN", "starting_structure": "a calculated one from the Alexandria database"}, "ground_state": {"method": "r²SCAN", "program": "our DFT code", "energy_above_hull_meV_per_atom": 13, "magnetic_order": "none"}, "run_times": {"this_property": ["Our DFT code, r²SCAN single point with Bader charges (14 atoms, 288 k-points): 15 s on 16 vCPUs (AMD EPYC)."]}}